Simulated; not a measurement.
{"formula": "Be", "space_group": "P6_3/mmc", "property": "the optical frequencies, with the atoms that move in each", "method": {"name": "lattice dynamics at Γ, starting from the crystal as relaxed in r²SCAN+rVV10", "program": "our DFT code", "run_in": "r²SCAN+rVV10", "as_run": ["Our DFT code calculated the vibrations at Γ from displacements in r²SCAN+rVV10, for the relaxed crystal."], "in_general": "The harmonic frequencies at the zone centre of the primitive cell are calculated in the ground state's own method and magnetic order, for a metal or an insulator. They leave out the longitudinal shift, anharmonicity and the rest of the zone, so they can't show that a crystal is stable. Against 15 or more crystals' measurements, r²SCAN's and HSE06's highest frequency was typically 2 or 3% off, more if soft. Our DFT code gives the force constants, or VASP the forces on displaced atoms, from which our own scripts take them. The scripts impose the crystal's symmetry and the acoustic sum rule, and find the modes."}, "notes": ["Our DFT code calculated the vibrations at Γ from displacements in r²SCAN+rVV10, for the relaxed crystal."], "values": {"lowest_optical_vibration_at_Γ_in_cm⁻¹": 475, "highest_vibration_at_Γ_without_the_longitudinal_shift_in_cm⁻¹": 713}, "structure": {"cell": {"a": 2.26, "c": 3.57}, "sites": [["Be", "2c", "1/3", "2/3", 0.25]], "relaxed_in": "r²SCAN+rVV10", "starting_structure": "a measured one from the Crystallography Open Database"}, "notes_on_the_results": {"notes": ["Optical vibrations at Γ in cm⁻¹: 475 (×2), 713.", "The root mean square of all the frequencies at Γ, with the three acoustic ones as zero, is 400 cm⁻¹."]}, "run_times": {"this_calculation": ["Our DFT code, r²SCAN+rVV10 finite-difference Γ-point phonons with their ground state (2 atoms, 15,138 k-points): 8 s on 16 vCPUs (AMD EPYC)."]}}